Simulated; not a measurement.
{"formula": "Na4In3GaS8", "space_group": "R-3m", "property": "band gap", "method": {"name": "HSE06, without phonons or spin–orbit coupling, but for the values that name the coupling", "program": "dft", "known_error": "In our tests on 150 semiconductors to which it gave 1 to 4 eV, HSE06 missed the measured gap by 0.3 eV on average, and was up to about 1 eV too narrow in ionic ones."}, "notes": ["Whether the gap is direct is left open, since the calculated cell is nearly 4 copies of a smaller one, whose bands it folds together."], "structure": {"cell": {"a": 7.545, "c": 19.862}, "sites": [["Na", "3a", 0, 0, 0], ["Na", "9e", 0.5, 0, 0], ["In", "9d", 0.5, 0, 0.5], ["Ga", "3b", 0, 0, 0.5], ["S", "6c", 0, 0, 0.2404], ["S", "18h", 0.1602, 0.8398, 0.5715]], "relaxed_in": "r²SCAN", "starting_structure": "a calculated one from the Alexandria database"}, "values": {"band_gap_eV": 2.37, "gap_type": null, "least_direct_gap_eV": null, "band_gap_with_spin_orbit_eV": 2.37}, "ground_state": {"method": "r²SCAN", "program": "dft", "energy_above_hull_meV_per_atom": 43, "band_gap_eV": 1.85, "magnetic_order": "none"}, "notes_on_the_results": {"notes": ["Spin–orbit coupling doesn't change the gap in r²SCAN on this structure, and so is taken not to change HSE06's."]}, "run_times": {"this_property": ["HSE06 single point with band energies (16 atoms, 3×3×3 k-mesh, bands at 4 k-points): 11 s on 16 vCPUs (AMD EPYC).", "r²SCAN+SOC single point with band energies (16 atoms, 3×3×3 k-mesh, with a search for the band edges over many further k-points): 11 s on 16 vCPUs (Intel Xeon).", "Together these used 5.9 vCPU-minutes.", "Of these, the runs added for a study of the band edges with spin–orbit coupling (methods run: r²SCAN+SOC) used 2.9 vCPU-minutes.", "A calculation may also rest on runs that weren't added for it."]}}